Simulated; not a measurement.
{"formula": "Sc2WO6", "space_group": "P4_2/mnm", "property": "electric field gradients and quadrupole couplings", "method": {"name": "r²SCAN", "program": "dft", "known_error": "In our tests on 74 crystals, 83 quadrupole couplings of various elements lay typically 10% from the measured ones, and within 25% four times in five, though small ones can be far off."}, "notes": ["The gradients are for atoms at rest. Vzz is the tensor's principal value of largest size. A coupling is the size of eQVzz/h, for the isotope's tabulated quadrupole moment Q (Stone, IAEA, INDC(NDS)-0833, 2021). A site's number counts its element's sites in the structure's order.", "Spin–orbit coupling is left out, which can move the gradients at and beside W. In our tests it moved some heavy elements' by next to nothing, and Bi's in Bi₂Se₃ by over half.", "We haven't compared a gradient at W with measurement, so the known error doesn't cover it.", "The remaining notes are on the crystal's structure and ground state.", "The gap in r²SCAN is typically 20 to 30% too narrow, by our tests.", "With spin–orbit coupling a gap in r²SCAN is usually too narrow, so it needn't be nearer the real one than the gap without."], "structure": {"cell": {"a": 4.754, "c": 9.333}, "sites": [["Sc", "4e", 0, 0, 0.3336], ["W", "2a", 0, 0, 0], ["O", "4f", 0.2875, 0.2875, 0], ["O", "8j", 0.3101, 0.3101, 0.347]], "relaxed_in": "r²SCAN", "starting_structure": "a calculated one from the Alexandria database"}, "values": {"sites": {"Sc": {"Vzz_1e21_V_per_m2": 1.76, "asymmetry": 0.08, "Vzz_axis": "at right angles to c", "isotope": "45Sc", "quadrupole_coupling_size_MHz": 9.34, "highest_NQR_line_MHz": 2.0}, "W": {"Vzz_1e21_V_per_m2": -11.3, "asymmetry": 0.51}, "O1": {"Vzz_1e21_V_per_m2": 2.86, "asymmetry": 0.59, "isotope": "17O", "quadrupole_coupling_size_MHz": 1.77, "highest_NQR_line_MHz": 0.502}, "O2": {"Vzz_1e21_V_per_m2": -1.82, "asymmetry": 0.3, "isotope": "17O", "quadrupole_coupling_size_MHz": 1.12, "highest_NQR_line_MHz": 0.332}}}, "ground_state": {"method": "r²SCAN", "program": "dft", "energy_above_hull_meV_per_atom": 9, "magnetic_order": "none"}, "notes_on_the_results": {"notes": ["The remaining notes are on the crystal's structure and ground state.", "The crystal lies 9 meV per atom above another structure of this formula, one built by analogy with a form of Sc₂TeO₆, in space group P321."]}, "run_times": {"this_property": ["r²SCAN single point with electric field gradients (18 atoms, 192 k-points): 11 s on 4 vCPUs (Intel Xeon)."]}}